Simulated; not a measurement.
{"formula": "SrMgF4", "space_group": "Cmc2_1", "property": "elastic stiffness", "method": {"name": "r²SCAN, from the stresses under strains of about 1% with the atoms relaxed, at 0 K", "program": "dft", "known_error": "In our tests of r²SCAN on semiconductors and insulators without moments, the bulk modulus was typically 6% from the measured one (167 crystals), and the shear modulus 4%, mostly too high (57)."}, "notes": ["The constants are the independent ones, in Voigt's notation, with x along a and y in the plane of a and b.", "The first three moduli are a polycrystal's, as Hill's means of Reuss's and Voigt's bounds, and they give the sound speeds and the Debye temperature. The hydrostatic bulk modulus is a single crystal's, in the limit of zero pressure. The minimum conductivity is Cahill's estimate of what vibrations alone would carry in the same solid fully disordered, at high temperature, and isn't the crystal's.", "An elastically stable crystal can still have unstable vibrations.", "The remaining notes are on the crystal's structure and ground state.", "The gap of a halide in r²SCAN is typically 25 to 35% too narrow, by our tests."], "values": {"bulk_modulus_GPa": 73.8, "shear_modulus_GPa": 35.5, "young_modulus_GPa": 91.9, "poisson_ratio": 0.29, "elastically_stable": true, "elastic_constants_GPa": {"C11": 177, "C12": 40.4, "C13": 70.1, "C22": 95.1, "C23": 44.1, "C33": 113, "C44": 20.7, "C55": 58.7, "C66": 34.7}, "density_g_per_cm3": 3.92, "hydrostatic_bulk_modulus_GPa": 70.4, "bulk_modulus_bounds_GPa": [70.4, 77.2], "shear_modulus_bounds_GPa": [32.9, 38.2], "universal_anisotropy_index": 0.91, "bulk_over_shear_modulus": 2.08, "young_moduli_along_x_y_z_GPa": [131, 76.7, 76.5], "linear_compressibilities_along_x_y_z_per_TPa": [2.12, 7.48, 4.59], "longitudinal_sound_speed_km_per_s": 5.56, "transverse_sound_speed_km_per_s": 3.01, "mean_sound_speed_km_per_s": 3.36, "debye_temperature_K": 423, "minimum_lattice_thermal_conductivity_W_per_m_K": 1.1}, "measured": ["Measured on SrMgF4 (Cmcm): density 3.9 g/cm³ (X-ray density, X-ray powder diffraction)."], "structure": {"cell": {"a": 3.943, "b": 14.401, "c": 5.61}, "sites": [["Sr", "4a", 0, 0.1578, 0], ["Mg", "4a", 0, 0.4156, 0.0533], ["F", "4a", 0, 0.0844, 0.5745], ["F", "4a", 0, 0.2983, 0.2458], ["F", "4a", 0, 0.3383, 0.7685], ["F", "4a", 0, 0.4658, 0.3891]], "relaxed_in": "r²SCAN", "starting_structure": "a measured one from the Crystallography Open Database"}, "ground_state": {"method": "r²SCAN", "program": "dft", "energy_above_hull_meV_per_atom": 18, "magnetic_order": "none"}, "run_times": {"this_property": ["r²SCAN relaxation in a fixed cell for the elastic constants, 7 runs (12 atoms, 144 k-points): from 8 s (1 step) to 36 s (6 steps) on 16 vCPUs (AMD EPYC), summing to 3.3 min."]}}